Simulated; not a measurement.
{"formula": "TiPdSb", "space_group": "Pnma", "property": "magnetic ground state among collinear orders", "method": {"name": "r²SCAN", "program": "dft", "known_error": "On metals with no moment on V to Ni or in an f shell in our tests, it told rightly whether a magnet has a net moment or is an antiferromagnet in 4 of 7, gave moments to 7 of 18 that have no magnetic order, and made weak magnets' moments several times too large. Its competing phases and elements may have used any of our builds. Put on one zero, their energies agreed within 0.13 meV per atom in nine of ten, but about one magnetic run in fifty ended in another state."}, "notes": ["The moments are spins alone, and a site's is that within a sphere whose radius is about 0.4 of its atom's shortest bond.", "The values with spin–orbit coupling rest on a further run, with no atom moved and the spins started along c. All the others leave it out.", "The polarisation is averaged over about 0.1 eV.", "r²SCAN can give a metal moments that are too large, or that the real one lacks, and can choose the wrong order."], "caution": "Some of these results are doubtful; see the notes after them.", "structure": {"cell": {"a": 6.632, "b": 4.216, "c": 7.883}, "sites": [["Ti", "4c", 0.0351, 0.25, 0.1943], ["Pd", "4c", 0.1377, 0.25, 0.5597], ["Sb", "4c", 0.2357, 0.25, 0.8823]], "relaxed_in": "r²SCAN", "starting_structure": "a calculated one from the Alexandria database"}, "values": {"magnetic_order": "ferromagnetic", "kind_of_order_is_decided_in_this_method": true, "net_moment_μB_per_formula_unit": 0.99, "magnetisation_T": 0.21, "site_moments_μB": {"Ti": 0.88, "Sb": -0.05}, "spin_polarisation_at_fermi_level_percent": 88, "with_spin_orbit": {"sizes_of_spin_moments_μB": {"Ti": 0.88}, "net_spin_moment_μB_per_formula_unit": 0.99}, "without_it_on_the_same_k_points": {"sizes_of_spin_moments_μB": {"Ti": 0.88}, "net_spin_moment_μB_per_formula_unit": 0.99}, "list_of_orders": [{"order": "parallel spins", "energy_meV_per_magnetic_atom": 0}, {"order": "spins opposed in half of the Ti–Ti pairs at 3.43 Å, none at 3.75 Å and all at 5.28 Å", "energy_meV_per_magnetic_atom": 16.9}, {"order": "spins opposed in none of the Ti–Ti pairs at 3.43 Å, 1/4 at 3.75 Å and 1/4 at 5.28 Å", "energy_meV_per_magnetic_atom": 17.3}, {"order": "spins opposed in all of the Ti–Ti pairs at 3.43 Å, none at 3.75 Å and none at 5.28 Å", "energy_meV_per_magnetic_atom": 18.7}]}, "ground_state": {"method": "r²SCAN", "program": "dft", "energy_above_hull_meV_per_atom": 74}, "notes_on_the_results": {"notes": ["By their coarse meshes of k-points, the list's energies can be several meV off.", "This is the lowest state found from 12 collinear starts. The list's distances and energies, per Ti, are from rougher runs with fewer k-points, on the structure relaxed from parallel spins. With the two compared states relaxed and with the full k-points, the best other state (spins opposed in all of the pairs at 3.43 Å, all at 3.75 Å and all at 5.28 Å) lies 14.9 meV per Ti higher. The list leaves out further states, from +18.7 up."]}}